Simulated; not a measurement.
{"formula": "Ba2Ir3O10", "space_group": "C2/m", "property": "surface energy and work function", "of": {"face": "(0 0 1)", "termination": "half a plane of O, with IrO2 at 0.28 Å beneath it as cut"}, "method": {"name": "r²SCAN on a slab", "program": "dft", "known_error": "In our r²SCAN tests on four faces of Fe and Ni, work functions were 0.25 to 1.0 eV too low, and Fe's mean surface energy matched measurement; other magnets' are untested."}, "notes": ["The slab was started in the crystal's magnetic order, and no other was tried at the face.", "The surface stress is rough: in our test on one face of a metal, it went from 0.8 to 1.9 N/m with the mesh and the thickness.", "The moments are sizes, for each element's outermost atoms, however deep those lie. Each is within a sphere whose radius is about 0.4 of its atom's shortest bond, so a change in that bond at the face changes the value by that alone.", "The cut leaves half of one plane on each side, and a face that ends in a whole plane can have very different values.", "The cut breaks 21.6 Ba–O (2.77 to 3.00 Å) and 7.2 Ir–O (1.92 to 1.99 Å) bonds per nm², for the two new faces together.", "The slab is bare and stoichiometric. A learned potential (PET-OMat) chose its cut and starting positions, from which r²SCAN relaxed it, with its middle held. A reconstruction may have been missed, and no other thickness was tried.", "The values leave out spin–orbit coupling.", "The remaining notes are on the crystal's structure and ground state.", "Without a U, r²SCAN can turn an insulating oxide or halide with moments into a metal.", "The magnetic orders were compared without spin–orbit coupling, which is strong on Ir, and can change which is lowest.", "r²SCAN can give a metal moments that are too large, or that the real one lacks, and can choose the wrong order."], "caution": "The crystal's structure or ground state is in some doubt; see the notes after the results.", "structure": {"cell": {"a": 18.256, "b": 6.082, "c": 7.629, "beta": 112.65}, "sites": [["Ba", "4i", 0.114, 0, 0.7195], ["Ba", "4i", 0.2154, 0, 0.3035], ["Ir", "4g", 0, 0.2474, 0], ["Ir", "4i", 0.3226, 0, 0.9846], ["Ir", "4i", 0.4211, 0, 0.5332], ["O", "4e", 0.25, 0.25, 0], ["O", "4h", 0, 0.295, 0.5], ["O", "4i", 0.022, 0, 0.1752], ["O", "4i", 0.2707, 0, 0.7288], ["O", "4i", 0.3675, 0, 0.2613], ["O", "4i", 0.4754, 0, 0.816], ["O", "8j", 0.1087, 0.2555, 0.017], ["O", "8j", 0.1428, 0.2703, 0.4574]], "relaxed_in": "r²SCAN", "starting_structure": "a calculated one from the Alexandria database", "slab": {"atoms": 120, "thickness_A": 14.1, "surface_cell": {"a": 9.62, "b": 12.16, "gamma": 71.6}}}, "values": {"surface_energy_J_per_m2": 0.79, "work_function_eV": 4.9, "tensile_surface_stress_averaged_over_directions_N_per_m": 0.7, "outer_atoms_move_out_from_slab_middle_A": {"O": -0.16}, "moment_within_spheres_of_topmost_atoms_μB": {"Ir": 0.27, "O": 0.19}, "their_moment_within_spheres_in_the_crystal_μB": {"Ir": 0.83, "O": 0.0}}, "ground_state": {"method": "r²SCAN", "program": "dft", "energy_above_hull_meV_per_atom": 28, "magnetic_order": "antiferromagnetic"}, "notes_on_the_results": {"notes": ["Another cut of this face gives 0.83 J/m², as the mean of its two sides.", "The remaining notes are on the crystal's structure and ground state.", "In its magnetic order, a distortion shifts atoms by up to 0.01 Å, which is averaged out in the structure that is given.", "Spin–orbit coupling takes the ground state's density of states at the Fermi level from 0.17 to 0.29 per eV per atom."]}, "run_times": {"this_property": ["The learned potential PET-OMat, first guess at the structure, which DFT may not use (60 atoms): 17 s on 4 vCPUs (AMD EPYC).", "The learned potential PET-OMat, screening and relaxations of candidate slabs, 6 runs: from 7 s (at most 96 atoms) to 13 min (at most 160 atoms, 8 faces) on 16 vCPUs, summing to 28 min.", "r²SCAN relaxation in a fixed cell, 5 runs (120 atoms, spin-polarised, cell with vacuum): from 8.4 min (12 k-points, 9 steps) to 21 min (12 k-points, 13 steps) on 16 vCPUs (AMD EPYC), summing to 79 min.", "r²SCAN single point, 8 runs (spin-polarised): from 6.0 min (60 atoms, 288 k-points) to 21 min (120 atoms, 30 k-points, cell with vacuum) on 16 vCPUs (AMD EPYC), summing to 1.7 h.", "r²SCAN single point with band energies (120 atoms, 36 k-points, bands at 14 k-points, spin-polarised, cell with vacuum): 19 min on 16 vCPUs (AMD EPYC).", "Together these used 61 vCPU-hours.", "These runs were for 5 cuts of its faces together."]}}